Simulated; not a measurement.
{"formula": "K2ZnSb(SH)S3", "space_group": "P-1", "property": "dielectric response", "method": {"name": "r²SCAN perturbation theory, at 0 K", "program": "dft", "known_error": "In our tests against measurements, in r²SCAN, electronic permittivities of main-group and closed-shell compounds were typically 4% too high (65 crystals), and static ones under 20 were 4% off (85, mostly measured at room temperature)."}, "notes": ["Harmonic stretches of bonds to H lie several per cent above the real ones.", "The indices and the reflectance, at normal incidence, hold well below the gap and above the vibrations, and the polarisability is by Clausius and Mossotti's relation. A single permittivity is a mean over directions, and the single index and the reflectance follow from the mean electronic permittivity. The principal indices are listed lowest first, and the birefringence is their spread.", "Tensors have x along a and y in the plane of a and b, and a Born tensor is that of the atom at its site's listed position, with a row for each direction of the field. An element's sites are numbered in the structure's order.", "The listed frequencies are harmonic, at Γ and transverse, with each degenerate set given once. Stability away from Γ wasn't calculated.", "The values leave out spin–orbit coupling.", "The remaining notes are on the crystal's structure and ground state.", "The gap in r²SCAN is typically 20 to 30% too narrow, by our tests."], "caution": "Some of these results are doubtful; see the notes after them.", "values": {"static_permittivity": 8.18, "electronic_permittivity": 4.14, "ionic_permittivity": 4.04, "refractive_index": 2.03, "principal_refractive_indices": [1.879, 2.094, 2.123], "birefringence": 0.244, "reflectance_below_the_gap": 0.116, "electronic_polarisability_Å3_per_formula_unit": 27.2, "static_permittivity_tensor": [[9.55, 0.48, -0.4], [0.48, 6.53, 0.15], [-0.4, 0.15, 8.46]], "electronic_permittivity_tensor": [[4.51, 0.01, -0.01], [0.01, 3.54, 0.1], [-0.01, 0.1, 4.37]], "born_charges_e": [{"site": "K1", "mean": 1.31, "tensor": [[1.15, -0.03, -0.06], [-0.01, 1.32, -0.17], [0.08, -0.06, 1.47]]}, {"site": "K2", "mean": 1.19, "tensor": [[1.07, 0.01, 0.05], [-0.03, 1.53, 0.14], [-0.05, 0, 0.97]]}, {"site": "Zn", "mean": 1.92, "tensor": [[2.23, -0.07, -0.15], [0.02, 1.32, 0.14], [0.11, -0.07, 2.2]]}, {"site": "Sb", "mean": 2.23, "tensor": [[2.95, 0.07, 0.1], [0, 0.93, 0.04], [-0.09, 0.21, 2.8]]}, {"site": "H", "mean": 0.1, "tensor": [[0.03, -0.03, 0], [-0.07, 0.12, 0.01], [-0.06, 0.02, 0.15]]}, {"site": "S1", "mean": -1.8, "tensor": [[-2.72, -0.51, 0.61], [-0.03, -1.36, 0.09], [0.45, 0.25, -1.32]]}, {"site": "S2", "mean": -1.32, "tensor": [[-0.86, 0.06, -0.01], [0.08, -1.01, -0.29], [-0.06, -0.28, -2.09]]}, {"site": "S3", "mean": -1.82, "tensor": [[-1.27, 0.11, 0.17], [0.03, -1.49, -0.09], [0.2, -0.44, -2.71]]}, {"site": "S4", "mean": -1.8, "tensor": [[-2.58, 0.4, -0.72], [0.03, -1.36, 0.13], [-0.56, 0.36, -1.47]]}], "infrared_active_frequencies_cm-1": [66, 72, 80, 85, 90, 97, 109, 111, 118, 125, 131, 139, 143, 154, 237, 251, 265, 278, 296, 305, 328, 363, 549, 2651], "permittivity_that_each_adds": [0.35, 0.16, 0.1, 0.07, 0.19, 0.21, 0.03, 0.06, 0.21, 0.12, 0.15, 0.29, 0.48, 0.4, 0.15, 0.36, 0.03, 0.07, 0.11, 0.33, 0.13, 0.02, 0.01, 0.0], "other_optical_frequencies_cm-1": [48, 56, 61, 67, 77, 85, 91, 93, 102, 106, 114, 120, 120, 130, 140, 151, 156, 238, 259, 271, 289, 307, 315, 352, 364, 553, 2651], "highest_polar_longitudinal_frequency_cm-1": 2651}, "structure": {"cell": {"a": 7.101, "b": 7.383, "c": 8.703, "alpha": 78.2, "beta": 89.04, "gamma": 86.51}, "sites": [["K", "2i", 0.205, 0.154, 0.0563], ["K", "2i", 0.268, 0.8866, 0.5828], ["Zn", "2i", 0.2617, 0.6241, 0.2147], ["Sb", "2i", 0.2523, 0.395, 0.6188], ["H", "2i", 0.4009, 0.6319, 0.9069], ["S", "2i", 0.0062, 0.8049, 0.2948], ["S", "2i", 0.2192, 0.6129, 0.9501], ["S", "2i", 0.3041, 0.3216, 0.3589], ["S", "2i", 0.4956, 0.1804, 0.7573]], "relaxed_in": "r²SCAN", "starting_structure": "a calculated one from the Open Quantum Materials Database"}, "ground_state": {"method": "r²SCAN", "program": "dft", "energy_above_hull_meV_per_atom": 0, "magnetic_order": "none"}, "notes_on_the_results": {"notes": ["The k-mesh may be coarse for the vibrations. It wasn't refined further, since a small error in their forces would change the static permittivity by under 4%.", "Of the 4.04 that the ions add to the mean permittivity, 0.48 comes from the vibration at 143 cm⁻¹ (kinetic energy 66% S, 13% K and 13% Zn), 0.40 from that at 154 cm⁻¹ (75% S, 12% Zn and 12% K) and 0.36 from that at 251 cm⁻¹ (70% S and 20% Zn). The lowest vibration that adds 0.1 or more is at 66 cm⁻¹ (68% K and 21% S), and adds 0.35. The polar vibrations' mean frequency, weighted by what each adds and taken over inverse squares, is 118 cm⁻¹.", "The lowest optical vibration's kinetic energy is 32% S, 30% Sb, 25% Zn and 12% K, and the highest one's 97% H.", "The structure's symmetry forbids piezoelectricity."]}, "run_times": {"this_property": ["r²SCAN DFPT Γ-point phonons, permittivity and Born charges with their ground state (18 atoms, 24 k-points, further k-points of its own for the field's response): 75 s on 16 vCPUs (AMD EPYC)."]}}